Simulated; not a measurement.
{"formula": "Ca4Mn3O10", "space_group": "Pbca", "property": "Bader charges", "method": {"name": "r²SCAN+U (U = 1.7 eV on Mn), with Bader's analysis of the density", "program": "our DFT code", "known_error": "In our tests on over 100 crystals, our DFT code's and VASP's mean charges of an element differed by 0.01 e in the median, and by about 0.3 e at most, in perchlorates, where our DFT code's match a calculation with all the electrons."}, "notes": ["Sites are numbered by element in the order of the structure's list, and are given only where an element's atoms differ by 0.05 e or more.", "A Bader charge is not an oxidation state: in a salt it's usually smaller, and in an alloy it also counts how the atoms share the space.", "Our own script averages the atoms' charges, and gives any maximum of the density on a bond between two like atoms of a non-metal or metalloid to those atoms.", "The remaining notes are on the crystal's structure and ground state.", "In our tests on oxides, the gap in r²SCAN with a U missed measured ones by 0.5 eV on average, and was about as often too wide as too narrow.", "r²SCAN+U can choose the wrong magnetic order, or give one to a crystal that really has none."], "values": {"mean_charges_e": {"Ca": 1.59, "Mn": 2.01, "O": -1.24}, "charges_of_unlike_sites_e": {"O1": -1.32, "O2": -1.23, "O3": -1.21, "O4": -1.23, "O5": -1.22}, "mean_basin_volumes_Å3": {"Ca": 11.2, "Mn": 6.5, "O": 12.0}}, "structure": {"cell": {"a": 5.251, "b": 5.259, "c": 26.726}, "sites": [["Ca", "8c", 0.0063, 0.025, 0.2959], ["Ca", "8c", 0.0049, 0.5354, 0.9307], ["Mn", "4a", 0, 0, 0], ["Mn", "8c", 0.0009, -0.0012, 0.1405], ["O", "8c", 0.044, 0.0073, 0.7893], ["O", "8c", 0.0638, 0.0097, 0.0697], ["O", "8c", 0.21, 0.2105, 0.4904], ["O", "8c", 0.2136, 0.212, 0.3683], ["O", "8c", 0.215, 0.2171, 0.6483]], "relaxed_in": "r²SCAN+U (U = 1.7 eV on Mn)", "starting_structure": "a calculated one from the Materials Project"}, "ground_state": {"method": "r²SCAN+U", "program": "our DFT code", "energy_above_hull_meV_per_atom": 7, "magnetic_order": "antiferromagnetic"}, "run_times": {"this_property": ["Our DFT code, r²SCAN+U single point with Bader charges (68 atoms, 50 k-points, spin-polarised): 4.4 min on 16 vCPUs (AMD EPYC)."]}}